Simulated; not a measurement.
{"formula": "La2CoPd", "space_group": "Amm2", "property": "plasma frequency and Fermi velocity", "method": {"name": "r²SCAN", "program": "The DFT code and BoltzTraP2 26.3.1", "known_error": "In our tests on 28 metals, its plasma frequencies missed the measured ones by 13% in the median and were mostly too high, most of all in the magnets Fe and FeSn, at 1.7 and 2.6 times the measured."}, "notes": ["BoltzTraP2 interpolated the bands from 476 irreducible k-points. The sums over the Fermi surface are at 300 K, without spin–orbit coupling. The plasma frequency is Drude's, unscreened. All electrons are taken to have one mean free path λ, which isn't calculated. Correlations that make electrons heavier are left out.", "These are the figures of the magnetic order that is given, and can change much with that order.", "The remaining notes are on the crystal's structure and ground state.", "r²SCAN puts the magnetic metals Cr, Fe and Co too low in energy beside many of their compounds, so one that has been made can seem unstable, most of all where that element is among its competing phases.", "r²SCAN can give a metal moments that are too large, or that the real one lacks, and can choose the wrong order."], "structure": {"cell": {"a": 4.642, "b": 3.914, "c": 10.718}, "sites": [["La", "2a", 0, 0, 0], ["La", "2b", 0.5, 0, 0.2796], ["Pd", "2a", 0, 0, 0.7138], ["Co", "2b", 0.5, 0, 0.5505]], "relaxed_in": "r²SCAN", "starting_structure": "a guess, made by putting other elements into a structure that a learned potential had relaxed, and scaling its cell"}, "values": {"plasma_frequency_eV": 2.41, "rms_fermi_velocity_1e5_m_per_s": 3.31, "resistivity_times_mean_free_path_1e-16_ohm_m2": 30.1, "lowest_plasma_frequency_eV": 2.15, "highest_plasma_frequency_eV": 2.57, "resistivity_times_mean_free_path_along_best_axis_1e-16_ohm_m2": 27.5, "resistivity_times_mean_free_path_along_worst_axis_1e-16_ohm_m2": 35.4}, "ground_state": {"method": "r²SCAN", "program": "dft", "energy_above_hull_meV_per_atom": 112, "magnetic_order": "antiferromagnetic"}, "notes_on_the_results": {"notes": ["The plasma frequency is 2.57 eV along c, 2.50 along a and 2.15 along b, with a root mean square of 2.41. On their own k-mesh, these sums have 0.49 states per eV and atom at the Fermi level.", "The resistivity times λ is 27.5 × 10⁻¹⁶ Ω m² along c, 28.4 along a and 35.4 along b, with a harmonic mean of 30.1."]}, "run_times": {"this_property": ["r²SCAN single point with band energies, 5 runs (8 atoms, 640 k-points, spin-polarised): from 47 s (bands at 476 k-points) to 3.5 min (bands at 320 k-points) on 16 vCPUs, summing to 8.8 min.", "BoltzTraP2, band interpolation and Boltzmann transport, 3 runs (8 atoms, 12 bands): from 3 s (72 irreducible k-points) to 4 s (476 irreducible k-points) on 4 vCPUs (AMD EPYC), summing to 11 s.", "Together these used 2.4 vCPU-hours."]}}